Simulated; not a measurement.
{"formula": "CdSnSbP", "space_group": "Cc", "property": "Raman spectrum", "method": {"name": "harmonic modes at Γ, from force constants by displacements in r²SCAN+rVV10, and Born charges and Raman tensors by perturbation theory in r²SCAN, with Placzek's formula for a powder's areas at 532 nm and 300 K, off resonance", "program": "The DFT code, with our own scripts for the modes, their symmetries and their areas", "known_error": "In our tests on 40 insulators, half of 110 measured Raman lines were met within 1.4%, and nine in ten within 7%."}, "notes": ["Strongest means of largest area. Widths aren't calculated, and a narrow line may stand taller.", "Only a few kinds of bond are examined in naming a mode's motion, so it may also stretch others.", "Stability away from Γ wasn't calculated.", "The values leave out spin–orbit coupling."], "caution": "Some of these results are doubtful; see the notes after them.", "values": {"lines_allowed_by_symmetry": 21, "strongest_line_cm-1": null, "strongest_line_percent_of_area": null, "strongest_line_efficiency_1e-9_per_cm_per_sr": null, "total_efficiency_1e-9_per_cm_per_sr": null, "lines": [{"frequency_cm-1": 42, "symmetry": "A″", "area_percent_of_strongest": null, "kinetic_energy_and_motion": "Cd 52%, Sb 32%"}, {"frequency_cm-1": 42, "symmetry": "A′", "area_percent_of_strongest": null, "kinetic_energy_and_motion": "Cd 50%, Sb 29%, Sn 17%"}, {"frequency_cm-1": 64, "symmetry": "A″", "area_percent_of_strongest": null, "kinetic_energy_and_motion": "Cd 49%, Sn 27%, Sb 19%"}, {"frequency_cm-1": 64, "symmetry": "A′", "area_percent_of_strongest": null, "kinetic_energy_and_motion": "Cd 57%, Sn 23%"}, {"frequency_cm-1": 74, "symmetry": "A″", "area_percent_of_strongest": null, "kinetic_energy_and_motion": "Sn 39%, Cd 30%, Sb 25%"}, {"frequency_cm-1": 74, "symmetry": "A′", "area_percent_of_strongest": null, "kinetic_energy_and_motion": "Sn 57%, Cd 18%, Sb 16%"}, {"frequency_cm-1": 128, "symmetry": "A″", "area_percent_of_strongest": null, "kinetic_energy_and_motion": "Cd 62%, Sn 25%"}, {"frequency_cm-1": 130, "symmetry": "A′", "area_percent_of_strongest": null, "kinetic_energy_and_motion": "Cd 62%, Sn 26%"}, {"frequency_cm-1": 152, "symmetry": "A″", "area_percent_of_strongest": null, "kinetic_energy_and_motion": "Sb 67%, Cd 30%"}, {"frequency_cm-1": 156, "symmetry": "A′", "area_percent_of_strongest": null, "kinetic_energy_and_motion": "Sb 60%, Cd 38%"}, {"frequency_cm-1": 160, "symmetry": "A″", "area_percent_of_strongest": null, "kinetic_energy_and_motion": "Sn 59%, Cd 37%"}, {"frequency_cm-1": 165, "symmetry": "A′", "area_percent_of_strongest": null, "kinetic_energy_and_motion": "Sb 57%, Sn 37%"}, {"frequency_cm-1": 170, "symmetry": "A″", "area_percent_of_strongest": null, "kinetic_energy_and_motion": "Sb 62%, Sn 33%"}, {"frequency_cm-1": 184, "symmetry": "A″", "area_percent_of_strongest": null, "kinetic_energy_and_motion": "Sn 52%, Sb 47%"}, {"frequency_cm-1": 188, "symmetry": "A′", "area_percent_of_strongest": null, "kinetic_energy_and_motion": "Sb 51%, Sn 49%"}, {"frequency_cm-1": 276, "symmetry": "A″", "area_percent_of_strongest": null, "kinetic_energy_and_motion": "P 92%; stretches Cd–P"}, {"frequency_cm-1": 285, "symmetry": "A′", "area_percent_of_strongest": null, "kinetic_energy_and_motion": "P 85%; stretches Cd–P"}, {"frequency_cm-1": 289, "symmetry": "A′", "area_percent_of_strongest": null, "kinetic_energy_and_motion": "P 88%; stretches Cd–P and Sn–P"}, {"frequency_cm-1": 312, "symmetry": "A″", "area_percent_of_strongest": null, "kinetic_energy_and_motion": "P 86%; stretches Sn–P and Cd–P"}, {"frequency_cm-1": 314, "symmetry": "A″", "area_percent_of_strongest": null, "kinetic_energy_and_motion": "P 92%; stretches Sn–P"}, {"frequency_cm-1": 323, "symmetry": "A′", "area_percent_of_strongest": null, "kinetic_energy_and_motion": "P 84%, Sn 15%; stretches Sn–P"}], "optical_modes_by_where_symmetry_allows_them": {"Raman and infrared": "10A′ + 11A″"}, "mean_electronic_permittivity": null}, "structure": {"cell": {"a": 8.801, "b": 8.81, "c": 7.432, "beta": 125.24}, "sites": [["Cd", "4a", 0, 0.1485, 0], ["Sn", "4a", 0.0355, 0.3877, 0.5012], ["Sb", "4a", 0.1457, 0.121, 0.7504], ["P", "4a", 0.1446, 0.3806, 0.251]], "relaxed_in": "r²SCAN+rVV10", "starting_structure": "a calculated one from the Open Quantum Materials Database"}, "ground_state": {"method": "r²SCAN+rVV10", "program": "dft", "energy_above_hull_meV_per_atom": 20, "magnetic_order": "none"}, "notes_on_the_results": {"notes": ["In r²SCAN+rVV10 the crystal has almost no gap, so any laser would be in resonance.", "In r²SCAN+rVV10 the least direct gap is only 0.30 eV, just under our limit of 0.3 eV, below which the response to a field may not be converged.", "In r²SCAN+rVV10 the least direct gap is only 0.30 eV, under our limit of 0.7 eV, below which a response of third order depends strongly on the gap, and may not be converged. So the lines' areas, the permittivity and any longitudinal frequency are unsettled, and nothing that rests on them counts as a value.", "Its lines under 50 cm⁻¹ aren't counted among the strongest, in the shares or in the efficiencies. They lie close to the laser's own line, and their areas go nearly as the inverse square of an unsure frequency. As calculated, and in percent of the strongest line above 50 cm⁻¹, those areas are 19 at 42 and 9 at 42 cm⁻¹.", "By the unsettled areas, the line of largest area above 50 cm⁻¹, at 165 cm⁻¹ and of symmetry A′, has an efficiency of 24418 × 10⁻⁹ per cm and steradian, and 24% of the area of all the transverse lines above 50 cm⁻¹. Together, they have 101345 × 10⁻⁹ per cm and steradian.", "In the vibration at 165 cm⁻¹, with the largest move of an atom taken as 0.1 Å, the first-order changes of length include +0.02 to +0.03 Å for Cd–P (2.56 to 2.57 Å long), −0.11 Å for Sn–Sb (2.80 to 2.81 Å long) and +0.06 to +0.07 Å for Cd–Sb (2.81 to 2.83 Å long).", "With a least direct gap of only 0.30 eV in r²SCAN+rVV10, the Raman strengths are rough, and in our test a gap of 1.2 eV gave ZnO the wrong strongest line. They grow fast as a gap narrows, so any error in the gap shows in them, and a laser of 2.33 eV that is near the real gap, or above it, gives other strengths, by resonance.", "Polar modes are given at their transverse frequencies, with only the Raman area that is scattered within about 15 cm⁻¹ of those. Their longitudinal and oblique waves scatter at other frequencies, up to 333 cm⁻¹, and are left out of the lines, the total and the shares.", "The remaining notes are on the crystal's structure and ground state.", "In r²SCAN+rVV10, a gap as narrow as this crystal's is often half the real one, or less."]}, "run_times": {"this_property": ["r²SCAN+rVV10 finite-difference Γ-point phonons with their ground state, 2 runs (8 atoms): 2.9 min (180 k-points) and 12 min (704 k-points) on 16 vCPUs (AMD EPYC).", "r²SCAN DFPT permittivity and Born charges with their ground state (8 atoms, 180 k-points, further k-points of its own for the field's response): 3.2 min on 16 vCPUs (AMD EPYC).", "r²SCAN DFPT Raman tensors and χ⁽²⁾ with their ground state (8 atoms, 48 k-points, 392-point k-mesh for the density and further k-points of its own for the field's response): 85 min on 16 vCPUs (AMD EPYC).", "Together these used 27 vCPU-hours."]}}